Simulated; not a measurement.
{"formula": "Ra2AmNbO6", "space_group": "Fm-3m", "property": "relaxed structure and formation energy", "method": {"name": "r²SCAN", "program": "dft", "known_error": "On compounds of Pa to Cm in our tests, with or without rVV10, it missed over 50 measured formation enthalpies by 0.07 to 0.08 eV per atom and 147 volumes by 2.2% on average."}, "notes": ["DFT took every step of the relaxation. No distortion of lower symmetry was looked for, except any that an order of spins or orbitals brings, so the crystal may be unstable against one.", "The values with spin–orbit coupling rest on a further run, with no atom moved and the spins started along c. All the others leave it out. With Pa to Cm we haven't tested the coupling's effect on the formation energy against measurement, and it can differ much between functionals and between programs.", "The hull is built from a list of measured and predicted phases of these elements, in the same method. Most of those were relaxed by a learned potential and then loosely by DFT, which in a few left the potential's cell as it was.", "In our tests the cohesive energies of 22 transition metals missed by 0.4 eV per atom on average, and a compound carries its elements' errors in proportion.", "In our tests the cohesive energies of Th to Cm missed by up to 1 eV per atom.", "The density takes Am's mass number as 243.", "The formation energy is relative to bcc Ra, distorted double hcp Am (antiferromagnetic in r²SCAN, unlike the real metal), bcc Nb and O₂ molecules.", "Nearly all the compounds of Am and Ra from which the hull is built are copies of like elements' compounds, so a missing competing phase is likelier than usual.", "A partly filled 5f shell has several states in r²SCAN, and a calculation can end in one that is up to 0.1 eV per atom above the lowest, with another gap and another ranking of the magnetic orders. In our tests against measurement, r²SCAN bound trivalent americium too weakly, by about 0.8 eV for each Am atom, and tetravalent by 0.4. So it can make americium divalent where it really isn't.", "The moments on americium are the spins alone, without the orbital moment. In trivalent americium, the usual kind, the orbital moment cancels the spin, so americium may really have no moment.", "Radium and americium have no stable isotopes, so this crystal is radioactive.", "r²SCAN can choose the wrong magnetic order, or give one to a crystal that really has none."], "caution": "Some of these results are doubtful; see the notes after them.", "structure": {"cell": {"a": 8.662}, "sites": [["Ra", "8c", 0.25, 0.25, 0.25], ["Am", "4a", 0, 0, 0], ["Nb", "4b", 0.5, 0.5, 0.5], ["O", "24e", 0.2685, 0, 0]], "relaxed_in": "r²SCAN", "before_relaxation": {"source": "a guess, made by putting other elements into another crystal's structure, with its cell estimated from like compounds, by learned potentials and a fit to DFT's volumes", "space_group": "Fm-3m", "cell": {"a": 8.676}, "sites": [["Ra", "8c", 0.25, 0.25, 0.25], ["Am", "4a", 0, 0, 0], ["Nb", "4b", 0.5, 0.5, 0.5], ["O", "24e", 0.2651, 0, 0]]}}, "values": {"formation_energy_eV_per_atom": -3.125, "energy_above_hull_meV_per_atom": 0, "cohesive_energy_eV_per_atom": 5.99, "band_gap_eV": 0.34, "gap_is_direct": false, "least_direct_gap_eV": 0.39, "density_g_per_cm3": 9.03, "volume_Å3_per_atom": 16.25, "magnetic_order": "ferromagnetic", "kind_of_order_is_decided_in_this_method": false, "net_moment_μB_per_formula_unit": 6.0, "formation_energy_with_spin_orbit_eV_per_atom": -3.144, "band_gap_with_spin_orbit_eV": 0.31, "dimensions_of_bonding": 3, "is_polar": false, "nearest_neighbours_Å": {"Nb–O": 2.01, "Am–O": 2.33, "Ra–O": 3.07}, "neighbours": {"Ra": "12 O at 3.07 Å [RaO₁₂ cuboctahedron]", "Am": "6 O at 2.33 Å [AmO₆ octahedron]", "Nb": "6 O at 2.01 Å [NbO₆ octahedron]", "O": "1 Nb at 2.01 Å, 1 Am at 2.33 Å and 4 Ra at 3.07 Å"}, "shortest_distances_of_other_pairs_Å": {"Ra–Am": 3.75, "Ra–Nb": 3.75}, "lowest_mixture_of_other_formulas": [{"formula": "Ra4Nb2O9", "space_group": "P6_3/m", "share_of_atoms": 0.75, "formation_energy_eV_per_atom": -3.05, "structure_is_by_analogy": true}, {"formula": "Am2O3", "space_group": "Ia-3", "share_of_atoms": 0.25, "formation_energy_eV_per_atom": -3.215}], "energy_above_that_mixture_meV_per_atom": -33}, "notes_on_the_results": {"notes": ["The lowest orders that were compared lie within 1 meV per magnetic atom of each other, so in this method the crystal would order only below about 10 K, if at all, unless other pairs of spins couple more strongly.", "Through its 12 O, Ra shares faces with 6 Ra, 4 Am and 4 Nb, and corners with 12 Ra. Through its 6 O, Am shares faces with 8 Ra, and corners with 6 Nb. Through its 6 O, Nb shares faces with 8 Ra, and corners with 6 Am.", "Another structure of this formula, one built by analogy with a form of Ba₂PrNbO₆, in space group R-3, lies 1 meV per atom below the crystal, which counts as a tie, and has nearly the same volume.", "The relaxed crystal is itself among the listed phases, one built by analogy with a form of Ba₂EuNbO₆.", "The magnetic order is undecided, since the lowest states are too close to rank with confidence.", "A distortion to a lower symmetry strains the crystal by up to 1.3% and shifts atoms by up to 0.03 Å, which is averaged out in the structure that is given. Before that averaging, Am has 6 O (2 at 2.26 and 4 at 2.36 Å).", "The band gap is indirect, from X to L. Both edges of the gap belong to the majority spin. The least direct gap within one spin lies at a point near k = (0.53, 0, 0). r²SCAN puts the filled 5f levels of americium too high and the empty ones too low, so the real gap may be much wider than r²SCAN's, as it was by 1.5 to 2 eV in our tests of three dioxides. Here k is in the reciprocal axes of the conventional cell.", "Spin–orbit coupling changes the gap by at most a third, and on average narrows the direct gaps by under a third of the least one, so the bands are taken not to be inverted by it."]}, "run_times": {"relaxation_and_ground_state": ["r²SCAN single point, 18 runs (spin-polarised): from 14 s (10 atoms, 4×4×4 k-mesh, light settings) to 94 s (20 atoms, 108 k-points) on 4 vCPUs (Intel Xeon), summing to 12 min.", "r²SCAN relaxation, 3 runs (spin-polarised): from 32 s (10 atoms, 6×6×6 k-mesh, 6 steps) to 1.9 min (20 atoms, 108 k-points, 7 steps) on 16 vCPUs (Intel Xeon), summing to 3.1 min.", "r²SCAN single point with band energies (10 atoms, 6×6×6 k-mesh, bands at 94 k-points, spin-polarised): 28 s on 16 vCPUs (Intel Xeon).", "r²SCAN single point with band energies, 3 runs (10 atoms, spin-polarised): from 33 s (75 k-points, bands at 12 k-points) to 74 s (6×6×6 k-mesh, bands at 32 k-points) on 4 vCPUs (Intel Xeon), summing to 2.8 min.", "r²SCAN+SOC single point with band energies, 2 runs (10 atoms, 75 k-points): 55 s (bands at 12 k-points) and 3.0 min (with a search for the band edges over many further k-points) on 16 vCPUs (Intel Xeon).", "Together these used 3.0 vCPU-hours."]}}